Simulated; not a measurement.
{"formula": "ZrAu6Ga", "space_group": "C2/m", "property": "orbital make-up of the electronic states", "method": {"name": "r²SCAN, with Löwdin's projections of the states", "program": "our DFT code", "known_error": "In our tests on 61 crystals, our DFT code and VASP agreed within 0.05 eV on a centre and 1 point on a share nine times in ten, but another choice of orbitals often changes a share by 10 to 60% of itself, and typically moves a centre by 0.1 eV, or by 0.3 for an early metal's d and 0.7 for a metal's p."}, "notes": ["Our DFT code projects the states on free atoms' orbitals, made orthogonal by Löwdin's method, and our own script averages over energy, so counts and shares are approximate.", "A shell's centre is the mean energy of the middle 80% of its filled states, over all its element's atoms, and its marks are the means around their 10% and 90% points. Its count includes its share of the bonds, so a formally empty shell has one too.", "Energies are from the Fermi level, and states are counted down to −12 eV, or −17 for Zr 4d, Ga 4s and Ga 4p. A shell may have gaps between its marks, so its centre is a mean and needn't be a level. Weight in a distant band can pull a mark far out, and the centre too.", "Densities of states are of both spins, and are converged to about 5%, except beside narrow peaks and in dips. Those at the Fermi level are averaged over about 0.1 eV, so beside a steep edge they take in its tail.", "The rest of the states lies in shells that aren't named, such as most elements' outer s, or in no orbital, as between the atoms. Most metals' empty p shells aren't projected on, so their neighbours' counts and shares take in part of that weight.", "These states are calculated without spin–orbit coupling, which would split Au 5d."], "values": {"filled_shells": {"Zr 4d": {"electrons_per_atom": 3.1, "centre_eV": -3.27, "lower_mark_eV": -6.9, "upper_mark_eV": -0.4}, "Au 5d": {"electrons_per_atom": 9.6, "centre_eV": -5.01, "lower_mark_eV": -6.7, "upper_mark_eV": -3.1}, "Ga 4s": {"electrons_per_atom": 1.5, "centre_eV": -6.53, "lower_mark_eV": -9.6, "upper_mark_eV": -1.2}, "Ga 4p": {"electrons_per_atom": 2.5, "centre_eV": -4.16, "lower_mark_eV": -7.7, "upper_mark_eV": -0.6}}, "states_at_the_fermi_level_per_eV_per_atom": 0.23, "mean_states_per_eV_per_atom_in_ranges_from_the_fermi_level": {"−1.5 to 0 eV": 0.35, "−0.3 to 0 eV": 0.25, "0 to 0.3 eV": 0.27, "0 to 1.5 eV": 0.5}, "shares_at_the_fermi_level_percent": {"Zr 4d": 35, "Au 5d": 20, "Ga 4p": 14, "Ga 4s": 5, "the rest": 27}, "states_at_the_fermi_level_per_eV_per_atom_of_its_element": {"Zr 4d": 0.65, "Au 5d": 0.061, "Ga 4s": 0.087, "Ga 4p": 0.27}}, "structure": {"cell": {"a": 9.18, "b": 4.269, "c": 7.925, "beta": 114.11}, "sites": [["Zr", "2a", 0, 0, 0], ["Au", "4i", 0.2307, 0, 0.3727], ["Au", "4i", 0.2575, 0, 0.8741], ["Au", "4i", 0.4915, 0, 0.2597], ["Ga", "2c", 0, 0, 0.5]], "relaxed_in": "r²SCAN", "starting_structure": "a calculated one from the Alexandria database"}, "ground_state": {"method": "r²SCAN", "program": "our DFT code", "energy_above_hull_meV_per_atom": 64, "magnetic_order": "none"}, "notes_on_the_results": {"notes": ["Within 1.5 eV of the Fermi level the density of states, per eV and atom and averaged over about 0.1 eV, is highest (0.75) at the upper end of that range. Within 1.5 eV of the Fermi level it is lowest (0.23) at −0.05 eV."]}, "run_times": {"this_property": ["Our DFT code, r²SCAN single point with density of states (8 atoms, 10×10×10 k-mesh, 18×18×18 k-mesh for the density of states): 57 s on 16 vCPUs (AMD EPYC)."]}}